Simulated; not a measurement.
{"formula": "Ca2FeSbO6", "space_group": "I4/m", "property": "effective masses", "method": {"name": "r²SCAN+U without spin–orbit coupling or phonons, as the bare bands' conductivity masses, averaged over each edge's carriers at 300 K", "program": "The DFT code and BoltzTraP2 26.3.1", "known_error": "We have no test on magnets, whose masses depend strongly on the functional and the U."}, "notes": ["A carrier's mass is the harmonic mean over directions.", "The distance to the next band is the least at one k-point, among the states within 0.1 eV of the edge.", "The moments are held in their order, which a real crystal may have lost at 300 K. Another order, even of nearly the same energy, can halve or double a heavy mass.", "Values are capped at 50 mₑ. A heavier mass is only rough, and the interpolation's noise can make it far too light.", "These masses can depend strongly on the U, and with the same U two codes differed by a quarter in one of our tests. Real carriers in such a crystal may hop as small polarons, which are left out.", "The remaining notes are on the crystal's structure and ground state.", "In our tests on oxides, the gap in r²SCAN with a U missed measured ones by 0.5 eV on average, and was about as often too wide as too narrow.", "r²SCAN+U can choose the wrong magnetic order, or give one to a crystal that really has none."], "caution": "The crystal's structure or ground state is in some doubt; see the notes after the results.", "values": {"electron_mass_mₑ": 1.8, "electron_masses_by_direction_mₑ": {"in the ab plane": 1.4, "along c": 3.8}, "electron_density_of_states_mass_mₑ": 1.7, "effective_density_of_conduction_states_at_300_K_per_cm3": 5.4e+19, "distance_to_the_next_conduction_band_of_its_spin_eV": 0.2, "hole_mass_mₑ": 1.7, "hole_masses_by_direction_mₑ": {"in the ab plane": 1.1, "along c": "over 50"}, "hole_density_of_states_mass_mₑ": 3.3, "effective_density_of_valence_states_at_300_K_per_cm3": 1.5e+20, "distance_to_the_next_valence_band_of_its_spin_eV": 0.14}, "structure": {"cell": {"a": 5.449, "c": 7.911}, "sites": [["Ca", "4d", 0, 0.5, 0.25], ["Fe", "2a", 0, 0, 0], ["Sb", "2b", 0, 0, 0.5], ["O", "4e", 0, 0, 0.2513], ["O", "8h", 0.1877, 0.3172, 0]], "relaxed_in": "r²SCAN+U (U = 2.5 eV on Fe)", "starting_structure": "a calculated one from the Alexandria database"}, "ground_state": {"method": "r²SCAN+U", "program": "dft", "energy_above_hull_meV_per_atom": 38, "magnetic_order": "antiferromagnetic"}, "notes_on_the_results": {"notes": ["Holes: 1.15 mₑ in the ab plane and over 700 along c, with a harmonic mean of 1.73. Their density-of-states mass, with all bands and valleys, is 3.35 mₑ. At the edge's own wavevector, the next band of its spin lies 0.66 eV lower. Among the states within 0.1 eV of the edge, that vertical distance falls to about 0.14 eV.", "The magnetic cell is twice as large as the crystal's primitive cell. That folds the bands, so the next band can be the same one, brought from another wavevector.", "The remaining notes are on the crystal's structure and ground state.", "The crystal lies 38 meV per atom above another structure of this formula, one from the Materials Project in space group P2_1/c."]}, "run_times": {"this_property": ["r²SCAN+U single point with band energies, 6 runs (20 atoms, 150 k-points, spin-polarised): from 12 s (bands at 1 k-point) to 45 s (bands at 320 k-points) on 16 vCPUs (AMD EPYC), summing to 2.8 min.", "BoltzTraP2, band interpolation and Boltzmann transport (20 atoms, 14 bands, 490 irreducible k-points): 16 s on 4 vCPUs (AMD EPYC).", "Together these used 46 vCPU-minutes."]}}